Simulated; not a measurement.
{"formula": "BaRhO3", "space_group": "P6_3/mmc", "property": "phonon-limited electrical resistivity", "method": {"name": "An attempt at harmonic phonons and their coupling to the electrons by linear response in r²SCAN, without spin–orbit coupling", "program": "dft", "known_error": "In our tests, several metals that have been made had an imaginary phonon in PBEsol, and of the 48 that didn't, three had one in r²SCAN."}, "notes": ["The run wasn't on the structure given, but on the one to which it relaxes again in r²SCAN without moments.", "The remaining notes are on the crystal's structure and ground state.", "A real form can lie above another if it is made at high pressure or temperature. DFT can also misrank two forms, as r²SCAN puts rutile above anatase, and hcp Co above bcc.", "Without a U, r²SCAN can turn an insulating oxide or halide with moments into a metal.", "r²SCAN can give a metal moments that are too large, or that the real one lacks, and can choose the wrong order."], "caution": "The crystal's structure or ground state is in some doubt; see the notes after the results.", "structure": {"cell": {"a": 5.747, "c": 9.636}, "sites": [["Ba", "2a", 0, 0, 0], ["Ba", "2c", "1/3", "2/3", 0.25], ["Rh", "4f", "1/3", "2/3", 0.6138], ["O", "6g", 0.5, 0, 0], ["O", "6h", 0.8177, 0.6354, 0.25]], "relaxed_in": "r²SCAN", "starting_structure": "a measured one from the Crystallography Open Database"}, "values": {"resistivity_300K_microohm_cm": null}, "ground_state": {"method": "r²SCAN", "program": "dft", "energy_above_hull_meV_per_atom": 15, "magnetic_order": "ferromagnetic"}, "notes_on_the_results": {"notes": ["No value is given. The ground state has moments, which a run in PBEsol didn't keep, and this calculation is of the crystal without them.", "In r²SCAN it has an imaginary harmonic phonon, of 8.9i meV at Γ. The crystal may distort, or be held by its atoms' own motion, or the functional may be wrong. In that phonon, O has 100% of the atoms' mean square displacement. That displacement is 100% in the plane of a and b. Of the mean square motion between O and its nearest neighbours (Rh), nearly all is across the bonds.", "The remaining notes are on the crystal's structure and ground state.", "The crystal lies 15 meV per atom above another structure of this formula, one from our own calculations in space group Pnma.", "The Rh ions lie on a symmetry axis and, by a rough count from the net moment, may have their d level partly filled. Uniform strains that split it led to no clearly lower state, but no run started from a Jahn–Teller distortion that alternates from ion to ion. So r²SCAN could have missed a gap that needs such a distortion, or an order of the orbitals or charges.", "The ground state leaves out spin–orbit coupling, which is strong on Rh, and can change or remove the moments, and with them the order and any gap."]}, "run_times": {"this_property": ["r²SCAN single point (20 atoms, 48 k-points): 13 s on 4 vCPUs (Intel Xeon).", "r²SCAN single point (20 atoms, 405 k-points): 8 s on 16 vCPUs (AMD EPYC).", "r²SCAN relaxation (20 atoms, 196 k-points, 5 steps): 20 s on 16 vCPUs (Intel Xeon).", "r²SCAN DFPT electron–phonon coupling with its ground state, Boltzmann resistivity and Eliashberg equations, stopped early after an imaginary phonon (20 atoms, 6×6×6 k-mesh, 2×2×2 q-mesh): 7.2 min on 60 vCPUs (AMD EPYC).", "Together these used 7.3 vCPU-hours."]}}